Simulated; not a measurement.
{"material": "KTaO₃/AgNbO₃ on SrTiO₃(001)", "family": "junctions of perovskite oxides", "design": {"substrate": "SrTiO3", "face": "001", "first": "KTaO3", "second": "AgNbO3"}, "junction": "KTaO₃/AgNbO₃ on SrTiO₃(001)", "structure": "perovskite", "substrate": "SrTiO₃", "face": "(001)", "method": {"program": "dft", "version": "0.2.0 for most permittivities and relaxations of superlattices", "settings": "PAW at 520 eV. Each layer is relaxed in r²SCAN as a strained bulk crystal. Its band edges are those of a dielectric-dependent hybrid, which is PBE0 with its share of exact exchange set once to the inverse of the layer's electronic permittivity in r²SCAN. r²SCAN adds the shifts from a finer k-mesh and from spin–orbit coupling. The potentials at the atoms of an r²SCAN superlattice line up the two layers, whose middles are held while the interfaces relax, and the barriers are the mean of its two interfaces'."}, "check_against_measurements": {"summary": "The barrier for holes was compared with five measured junctions (Schafranek et al., 2011; Treske et al., 2015; Baniecki et al., 2017; Kim et al., 2019; Hoffmann et al., 2026), which are too few for a verdict. Two of the five are photoemission values that their authors think 0.3 and 0.4 eV too small, and two more junctions were left out since laboratories disagree. Its mean error was 0.58 eV in a value, more than the measured values' mean size of 0.34 eV, and 0.43 eV in a change between two junctions, which beats predicting no change (0.73 eV) only through one of the five. Two barriers calculated as 1.1 eV were measured as 0.16 and 0.30 eV, and one calculated as −0.54 eV as 0.15 eV. HSE06, which hadn't been chosen beforehand, did better on the same five, with 0.37 eV in a value and 0.16 eV in a change. The barrier for electrons did worse than predicting no change, with a mean error of 1.2 eV on six junctions, whose values were derived from valence offsets and gaps, or from tunnelling fits that their authors call underestimates (Kim et al., 2017 and 2019; Cho et al., 2021). Alloys and the gaps are unchecked.", "properties": {"barrier for holes": {"bar": "missed, with too few cases, an error in a change of 0.43 eV, against a bar of 0.35 and 0.73 for predicting no change, and an error in a value of 0.58 eV, against a bar of 0.17", "least_change_taken_as_resolved": "0.75 eV"}}, "failed": {"barrier for electrons": "an error in a change of 0.83 eV, against a bar of 0.13 and 0.27 for predicting no change"}}, "warnings": "An alloy is one small ordered cell, the interfaces are undoped, and the atoms don't vibrate. Whether a layer could be grown, or would relax its strain, separate or take another structure, is untested. Each bulk layer keeps a centre of inversion, so a ferroelectric is calculated unpolarised. The superlattice's free planes can polarise. In five junctions with a titanate, barring their moves in the plane changed the r²SCAN line-up by up to 0.05 eV. Relaxed in the DFT code's r²SCAN, eleven alloys' lattice constants lay from 0.1% below to 0.8% above the interpolated ones, so an alloy's strains can be out by that much. Two B cations in equal amounts are in rock-salt order, whose gap may be far from a random alloy's. The layers share an AO plane at one interface and a BO₂ plane at the other, and the barriers are the mean of the two. Those planes leave no charge even where the cations' valences differ, so any electron gas is left out.", "definitions": "The barrier for electrons is the second layer's conduction edge less the first's, and that for holes is the first's valence edge less the second's. Of the four methods, the last is the result, and the only one that the check against measurements speaks of. The substrate only sets the lattice in the plane. Strain is positive under tension, against a lattice that in an alloy is interpolated linearly between calculated ones.", "barriers_from_the_first_layer_into_the_second_eV": {"r²SCAN": {"electrons": -0.5, "holes": -0.718}, "HSE06": {"electrons": -0.567, "holes": -0.605}, "dielectric-dependent hybrid": {"electrons": -0.717, "holes": -1.042}, "that hybrid with spin–orbit coupling": {"electrons": -0.572, "holes": -1.104}}, "calculated_alignment": "straddling (type I)", "layers": [{"material": "KTaO₃", "is_an_ordered_model_of_an_alloy": false, "strains_along_the_cell_vectors_in_the_plane_percent": [-2.11, -2.11], "principal_strains_in_the_plane_percent": [-2.11, -2.11], "strain_along_the_growth_percent": 0.8, "mean_bonds_A": {"Ta–O": 1.972}, "mean_B_O_B_angles_degrees": {"in the plane": 179.8, "across the plane": 180.0}, "electronic_permittivity_r2scan": 4.86, "share_of_exact_exchange": 0.206, "orbitals_of_the_edges_r2scan": {"valence": {"O 2p": 0.999}, "conduction": {"Ta 5d": 1.0}}, "gap_eV": {"r²SCAN": 2.68, "HSE06": 3.64, "dielectric-dependent hybrid": 3.999, "that hybrid with spin–orbit coupling": 3.854}, "structure_before_relaxing_A": {"symbols": ["O", "O", "O", "O", "O", "O", "O", "O", "O", "O", "O", "O", "Ta", "Ta", "Ta", "Ta", "K", "K", "K", "K"], "cell": [[5.524, 0.0, 0.0], [0.0, 5.524, 0.0], [0.0, 0.0, 8.082705]], "positions": [[1.2429, 1.5191, -0.202078], [4.0049, 1.2429, 0.202078], [1.5191, 4.2811, -0.202078], [4.2811, 4.0049, 0.202078], [0.276186, 0.0, 2.020676], [2.485814, 2.762, 2.020676], [1.2429, 1.5191, 4.24343], [4.0049, 1.2429, 3.839274], [1.5191, 4.2811, 4.24343], [4.2811, 4.0049, 3.839274], [-0.276186, 0.0, 6.062029], [3.038186, 2.762, 6.062029], [0.0, 0.0, 0.0], [2.762, 2.762, 0.0], [0.0, 0.0, 4.041352], [2.762, 2.762, 4.041352], [2.762, 0.0, 2.020676], [0.0, 2.762, 2.020676], [2.762, 0.0, 6.062029], [0.0, 2.762, 6.062029]]}, "structure_after_relaxing_A": {"symbols": ["O", "O", "O", "O", "O", "O", "O", "O", "O", "O", "O", "O", "Ta", "Ta", "Ta", "Ta", "K", "K", "K", "K"], "cell": [[5.524, 0.0, 0.0], [0.0, 5.524, 0.0], [0.0, 0.0, 8.043456]], "positions": [[1.378832, 1.383162, 8.042561], [4.140832, 1.378838, 0.000896], [1.383168, 4.145162, 8.042561], [4.145168, 4.140838, 0.000896], [0.00083, 0.000186, 2.010864], [2.76117, 2.762186, 2.010864], [1.378832, 1.383162, 4.022624], [4.140832, 1.378838, 4.020832], [1.383168, 4.145162, 4.022624], [4.145168, 4.140838, 4.020832], [5.52317, -0.000186, 6.032592], [2.76283, 2.761814, 6.032592], [0.0, 0.0, -0.0], [2.762, 2.762, -0.0], [0.0, 0.0, 4.021728], [2.762, 2.762, 4.021728], [2.761977, -3e-06, 2.010864], [2.3e-05, 2.761997, 2.010864], [2.762023, 3e-06, 6.032592], [-2.3e-05, 2.762003, 6.032592]]}}, {"material": "AgNbO₃", "is_an_ordered_model_of_an_alloy": false, "strains_along_the_cell_vectors_in_the_plane_percent": [-0.56, -0.56], "principal_strains_in_the_plane_percent": [-0.56, -0.56], "strain_along_the_growth_percent": 0.52, "mean_bonds_A": {"Nb–O": 1.991}, "mean_B_O_B_angles_degrees": {"in the plane": 158.2, "across the plane": 163.7}, "electronic_permittivity_r2scan": 7.23, "share_of_exact_exchange": 0.138, "orbitals_of_the_edges_r2scan": {"valence": {"O 2p": 0.424, "Ag 4d": 0.575}, "conduction": {"Nb 4d": 0.999}}, "gap_eV": {"r²SCAN": 1.462, "HSE06": 2.469, "dielectric-dependent hybrid": 2.24, "that hybrid with spin–orbit coupling": 2.178}, "structure_before_relaxing_A": {"symbols": ["O", "O", "O", "O", "O", "O", "O", "O", "O", "O", "O", "O", "Nb", "Nb", "Nb", "Nb", "Ag", "Ag", "Ag", "Ag"], "cell": [[5.524, 0.0, 0.0], [0.0, 5.524, 0.0], [0.0, 0.0, 7.882423]], "positions": [[1.2429, 1.5191, -0.197059], [4.0049, 1.2429, 0.197059], [1.5191, 4.2811, -0.197059], [4.2811, 4.0049, 0.197059], [0.276202, 0.0, 1.970606], [2.485798, 2.762, 1.970606], [1.2429, 1.5191, 4.138271], [4.0049, 1.2429, 3.744152], [1.5191, 4.2811, 4.138271], [4.2811, 4.0049, 3.744152], [-0.276202, 0.0, 5.911817], [3.038202, 2.762, 5.911817], [0.0, 0.0, 0.0], [2.762, 2.762, 0.0], [0.0, 0.0, 3.941211], [2.762, 2.762, 3.941211], [2.762, 0.0, 1.970606], [0.0, 2.762, 1.970606], [2.762, 0.0, 5.911817], [0.0, 2.762, 5.911817]]}, "structure_after_relaxing_A": {"symbols": ["O", "O", "O", "O", "O", "O", "O", "O", "O", "O", "O", "O", "Nb", "Nb", "Nb", "Nb", "Ag", "Ag", "Ag", "Ag"], "cell": [[5.524, 0.0, 0.0], [0.0, 5.524, 0.0], [0.0, 0.0, 7.897162]], "positions": [[1.153519, 1.605676, 7.697595], [3.915519, 1.156324, 0.199567], [1.608481, 4.367676, 7.697595], [4.370481, 3.918324, 0.199567], [0.277247, 0.056653, 1.974291], [2.484753, 2.818653, 1.974291], [1.153519, 1.605676, 4.148148], [3.915519, 1.156324, 3.749014], [1.608481, 4.367676, 4.148148], [4.370481, 3.918324, 3.749014], [5.246753, -0.056653, 5.922872], [3.039247, 2.705347, 5.922872], [0.0, 0.0, -0.0], [2.762, 2.762, -0.0], [0.0, 0.0, 3.948581], [2.762, 2.762, 3.948581], [2.760352, -0.04939, 1.974291], [0.001648, 2.71261, 1.974291], [2.763648, 0.04939, 5.922872], [-0.001648, 2.81139, 5.922872]]}}], "superlattice": {"thicknesses_A": {"AgNbO₃": 21.7, "KTaO₃": 26.1}, "atoms_held": [1, 3, 6, 8, 11, 14, 17, 20, 23, 26, 29, 31, 34, 36, 39, 42, 45, 48, 51, 53, 56, 59, 63, 66, 70, 73, 76, 79, 82, 85, 89, 92, 95, 98, 102, 105, 108, 111, 115, 118], "structure_before_relaxing_A": {"symbols": ["O", "O", "O", "O", "O", "O", "O", "O", "O", "O", "O", "O", "O", "O", "O", "O", "O", "O", "O", "O", "O", "O", "O", "O", "O", "O", "O", "O", "O", "O", "O", "O", "O", "Nb", "Nb", "Nb", "Nb", "Nb", "Nb", "Nb", "Nb", "Nb", "Nb", "Nb", "Ag", "Ag", "Ag", "Ag", "Ag", "Ag", "Ag", "Ag", "Ag", "Ag", "Ag", "O", "O", "O", "O", "O", "O", "O", "O", "O", "O", "O", "O", "O", "O", "O", "O", "O", "O", "O", "O", "O", "O", "O", "O", "O", "O", "O", "O", "O", "O", "O", "O", "O", "O", "O", "O", "O", "O", "O", "Ta", "Ta", "Ta", "Ta", "Ta", "Ta", "Ta", "Ta", "Ta", "Ta", "Ta", "Ta", "Ta", "K", "K", "K", "K", "K", "K", "K", "K", "K", "K", "K", "K", "K"], "cell": [[5.524, 0.0, 0.0], [0.0, 5.524, 0.0], [0.0, 0.0, 47.858428]], "positions": [[1.153519, 1.605676, 47.65886], [1.153519, 1.605676, 7.697595], [1.153519, 1.605676, 15.594757], [3.915519, 1.156324, 8.096729], [3.915519, 1.156324, 15.993891], [1.608481, 4.367676, 47.65886], [1.608481, 4.367676, 7.697595], [1.608481, 4.367676, 15.594757], [4.370481, 3.918324, 8.096729], [4.370481, 3.918324, 15.993891], [0.277247, 0.056653, 1.974291], [0.277247, 0.056653, 9.871453], [0.277247, 0.056653, 17.768615], [2.484753, 2.818653, 1.974291], [2.484753, 2.818653, 9.871453], [2.484753, 2.818653, 17.768615], [1.153519, 1.605676, 4.148148], [1.153519, 1.605676, 12.04531], [1.153519, 1.605676, 19.942472], [3.915519, 1.156324, 3.749014], [3.915519, 1.156324, 11.646176], [3.915519, 1.156324, 19.543338], [1.608481, 4.367676, 4.148148], [1.608481, 4.367676, 12.04531], [1.608481, 4.367676, 19.942472], [4.370481, 3.918324, 3.749014], [4.370481, 3.918324, 11.646176], [4.370481, 3.918324, 19.543338], [5.246753, 5.467347, 5.922872], [5.246753, 5.467347, 13.820034], [3.039247, 2.705347, 5.922872], [3.039247, 2.705347, 13.820034], [3.039247, 2.705347, 21.717196], [0.0, 0.0, -0.0], [0.0, 0.0, 7.897162], [0.0, 0.0, 15.794324], [2.762, 2.762, 7.897162], [2.762, 2.762, 15.794324], [0.0, 0.0, 3.948581], [0.0, 0.0, 11.845743], [0.0, 0.0, 19.742905], [2.762, 2.762, 3.948581], [2.762, 2.762, 11.845743], [2.762, 2.762, 19.742905], [2.760352, 5.47461, 1.974291], [2.760352, 5.47461, 9.871453], [2.760352, 5.47461, 17.768615], [0.001648, 2.71261, 1.974291], [0.001648, 2.71261, 9.871453], [0.001648, 2.71261, 17.768615], [2.763648, 0.04939, 5.922872], [2.763648, 0.04939, 13.820034], [5.522352, 2.81139, 5.922872], [5.522352, 2.81139, 13.820034], [5.522352, 2.81139, 21.717196], [1.378832, 1.383162, 23.727164], [1.378832, 1.383162, 31.77062], [1.378832, 1.383162, 39.814076], [4.140832, 1.378838, 23.728955], [4.140832, 1.378838, 31.772411], [4.140832, 1.378838, 39.815867], [4.140832, 1.378838, 0.000896], [1.383168, 4.145162, 23.727164], [1.383168, 4.145162, 31.77062], [1.383168, 4.145162, 39.814076], [4.145168, 4.140838, 23.728955], [4.145168, 4.140838, 31.772411], [4.145168, 4.140838, 39.815867], [4.145168, 4.140838, 0.000896], [0.00083, 0.000186, 25.738923], [0.00083, 0.000186, 33.782379], [0.00083, 0.000186, 41.825835], [2.76117, 2.762186, 25.738923], [2.76117, 2.762186, 33.782379], [2.76117, 2.762186, 41.825835], [1.378832, 1.383162, 27.750683], [1.378832, 1.383162, 35.794139], [1.378832, 1.383162, 43.837595], [4.140832, 1.378838, 27.748891], [4.140832, 1.378838, 35.792347], [4.140832, 1.378838, 43.835803], [1.383168, 4.145162, 27.750683], [1.383168, 4.145162, 35.794139], [1.383168, 4.145162, 43.837595], [4.145168, 4.140838, 27.748891], [4.145168, 4.140838, 35.792347], [4.145168, 4.140838, 43.835803], [5.52317, 5.523814, 21.717195], [5.52317, 5.523814, 29.760651], [5.52317, 5.523814, 37.804107], [5.52317, 5.523814, 45.847563], [2.76283, 2.761814, 29.760651], [2.76283, 2.761814, 37.804107], [2.76283, 2.761814, 45.847563], [0.0, 0.0, 23.728059], [0.0, 0.0, 31.771515], [0.0, 0.0, 39.814971], [2.762, 2.762, 23.728059], [2.762, 2.762, 31.771515], [2.762, 2.762, 39.814971], [2.762, 2.762, -0.0], [0.0, 0.0, 27.749787], [0.0, 0.0, 35.793243], [0.0, 0.0, 43.836699], [2.762, 2.762, 27.749787], [2.762, 2.762, 35.793243], [2.762, 2.762, 43.836699], [2.761977, 5.523997, 25.738923], [2.761977, 5.523997, 33.782379], [2.761977, 5.523997, 41.825835], [2.3e-05, 2.761997, 25.738923], [2.3e-05, 2.761997, 33.782379], [2.3e-05, 2.761997, 41.825835], [2.762023, 3e-06, 21.717195], [2.762023, 3e-06, 29.760651], [2.762023, 3e-06, 37.804107], [2.762023, 3e-06, 45.847563], [5.523977, 2.762003, 29.760651], [5.523977, 2.762003, 37.804107], [5.523977, 2.762003, 45.847563]]}, "structure_after_relaxing_A": {"symbols": ["O", "O", "O", "O", "O", "O", "O", "O", "O", "O", "O", "O", "O", "O", "O", "O", "O", "O", "O", "O", "O", "O", "O", "O", "O", "O", "O", "O", "O", "O", "O", "O", "O", "Nb", "Nb", "Nb", "Nb", "Nb", "Nb", "Nb", "Nb", "Nb", "Nb", "Nb", "Ag", "Ag", "Ag", "Ag", "Ag", "Ag", "Ag", "Ag", "Ag", "Ag", "Ag", "O", "O", "O", "O", "O", "O", "O", "O", "O", "O", "O", "O", "O", "O", "O", "O", "O", "O", "O", "O", "O", "O", "O", "O", "O", "O", "O", "O", "O", "O", "O", "O", "O", "O", "O", "O", "O", "O", "O", "Ta", "Ta", "Ta", "Ta", "Ta", "Ta", "Ta", "Ta", "Ta", "Ta", "Ta", "Ta", "Ta", "K", "K", "K", "K", "K", "K", "K", "K", "K", "K", "K", "K", "K"], "cell": [[5.524, 0.0, 0.0], [0.0, 5.524, 0.0], [0.0, 0.0, 47.858428]], "positions": [[1.251045, 1.50327, 47.762535], [1.153519, 1.605676, 7.697595], [1.132078, 1.61889, 15.596798], [3.915519, 1.156324, 8.096729], [3.867778, 1.111865, 15.95414], [1.504965, 4.263039, 47.7638], [1.608481, 4.367676, 7.697595], [1.62171, 4.376889, 15.630799], [4.370481, 3.918324, 8.096729], [4.406554, 3.882143, 15.998811], [0.193929, 0.027633, 1.985087], [0.277247, 0.056653, 9.871453], [0.207988, 0.084411, 17.76857], [2.566762, 2.779628, 1.980806], [2.484753, 2.818653, 9.871453], [2.540422, 2.734465, 17.758841], [1.118981, 1.632891, 4.124017], [1.153519, 1.605676, 12.04531], [1.146769, 1.618192, 19.952793], [3.86167, 1.108138, 3.783226], [3.915519, 1.156324, 11.646176], [3.892486, 1.134537, 19.626535], [1.637739, 4.393253, 4.119067], [1.608481, 4.367676, 12.04531], [1.600915, 4.364541, 19.769029], [4.418127, 3.872388, 3.778735], [4.370481, 3.918324, 11.646176], [4.378966, 3.909357, 19.627927], [5.263704, 5.452428, 5.927094], [5.246753, 5.467347, 13.820034], [3.021432, 2.694495, 5.925251], [3.039247, 2.705347, 13.820034], [2.886772, 2.806518, 21.736641], [0.008593, 0.057027, 0.001453], [0.0, 0.0, 7.897162], [-0.036321, 0.15122, 15.788604], [2.762, 2.762, 7.897162], [2.799448, 2.904659, 15.792934], [-0.041197, 0.156675, 3.955198], [0.0, 0.0, 11.845743], [-0.022113, 0.147747, 19.743295], [2.80154, 2.917317, 3.954476], [2.762, 2.762, 11.845743], [2.776467, 2.900828, 19.733626], [2.710896, 5.559565, 1.946977], [2.760352, 5.47461, 9.871453], [2.690875, 5.583261, 17.768706], [0.05416, 2.804184, 1.948537], [0.001648, 2.71261, 9.871453], [0.072567, 2.827073, 17.792161], [2.725541, 0.101089, 5.933481], [2.763648, 0.04939, 13.820034], [5.559037, 2.864849, 5.934308], [5.522352, 2.81139, 13.820034], [5.536244, 2.842159, 21.768146], [1.348504, 1.42121, 23.673307], [1.378832, 1.383162, 31.77062], [1.380869, 1.384807, 39.810021], [4.116668, 1.370515, 23.767523], [4.140832, 1.378838, 31.772411], [4.142681, 1.384243, 39.818022], [3.977905, 1.20826, 0.078037], [1.393224, 4.171283, 23.729587], [1.383168, 4.145162, 31.77062], [1.381418, 4.146399, 39.809906], [4.142407, 4.151586, 23.810446], [4.145168, 4.140838, 31.772411], [4.143025, 4.146075, 39.817933], [4.302907, 3.972473, 0.082297], [0.02703, 0.020673, 25.745265], [0.00083, 0.000186, 33.782379], [0.011933, 0.005945, 41.822455], [2.736792, 2.753403, 25.745701], [2.76117, 2.762186, 33.782379], [2.750308, 2.768251, 41.824474], [1.381787, 1.385153, 27.769674], [1.378832, 1.383162, 35.794139], [1.38685, 1.386277, 43.852064], [4.144539, 1.387315, 27.750205], [4.140832, 1.378838, 35.792347], [4.149521, 1.397939, 43.810834], [1.379802, 4.14686, 27.75912], [1.383168, 4.145162, 35.794139], [1.376305, 4.147654, 43.852672], [4.141738, 4.149487, 27.739448], [4.145168, 4.140838, 35.792347], [4.136417, 4.159549, 43.811874], [5.442873, 5.443296, 21.735824], [5.51924, 5.524078, 29.763415], [5.52317, 5.523814, 37.804107], [5.468955, 5.530334, 45.840894], [2.767042, 2.766884, 29.763449], [2.76283, 2.761814, 37.804107], [2.817534, 2.765395, 45.848636], [-0.008308, 0.017199, 23.736141], [0.0, 0.0, 31.771515], [0.001048, 0.00353, 39.813775], [2.768518, 2.785567, 23.733968], [2.762, 2.762, 31.771515], [2.761551, 2.765536, 39.812219], [2.765522, 2.814308, 7.8e-05], [0.001453, 0.006049, 27.754134], [0.0, 0.0, 35.793243], [-0.00246, 0.013711, 43.833918], [2.760502, 2.766301, 27.752887], [2.762, 2.762, 35.793243], [2.76622, 2.775288, 43.831454], [2.760597, 5.533487, 25.751814], [2.761977, 5.523997, 33.782379], [2.762229, 5.531555, 41.821823], [-0.000551, 2.771949, 25.744584], [2.3e-05, 2.761997, 33.782379], [0.00052, 2.769734, 41.821955], [2.739571, 0.064356, 21.774], [2.762309, 0.002389, 29.763404], [2.762023, 3e-06, 37.804107], [2.757387, 0.027185, 45.825228], [5.523798, 2.764739, 29.763242], [5.523977, 2.762003, 37.804107], [5.531464, 2.793502, 45.825273]]}}, "run_times": ["r²SCAN relaxation of a strained layer in the DFT code, 4 runs (20 atoms): 22 to 35 s each on 16 vCPUs (AMD EPYC).", "r²SCAN bands and permittivity of a strained layer in the DFT code, 2 runs (20 atoms): 57 to 101 s each on 16 vCPUs (AMD EPYC, Intel Xeon).", "r²SCAN, HSE06, dielectric-dependent hybrid and spin–orbit levels of a strained layer in the DFT code, 2 runs (20 atoms): 160 to 190 s each on 16 vCPUs (Intel Xeon).", "r²SCAN relaxation of the superlattice (120 atoms): 565 s on 16 vCPUs (Intel Xeon)."]}